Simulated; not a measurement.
{"material": "amorphous Si₆₄N₃₆ at 2.362 g/cm³", "family": "covalent amorphous films", "design": {"base": "Si", "second": "N", "second_percent": 36, "third": null, "third_percent": 0, "fourth": null, "fourth_percent": 0, "packing": 88}, "nominal_atomic_percent": {"N": 36.0, "Si": 64.0}, "method": "One cell of this glass, which learned potentials quenched from the melt and DFT then relaxed. One cell's values scatter about the glass's. Springs hindered gas molecules from forming while it was hot, and where there is Si they also hinder any O from bonding to C or H. The density is an input. So fast a quench leaves far more dangling bonds than a real film has, and the composition may really crystallise or unmix. VASP then calculated the cells in r²SCAN+rVV10 at one k-point, without spin. A cell counts as relaxed if no force is over 0.15 eV/Å. A learned potential proposes how the ions follow a strain or a field, and directions in which it slides are pinned. That can leave one cell's modulus a fifth too high. The moduli are Voigt's averages, an upper bound. Neighbours are counted within 0.4 Å of the sum of their covalent radii but not across four-membered rings, and their means are over the atoms other than hydrogen. The mean bond length averages each kind of bond's median, and leaves out bonds to hydrogen. The formation energy is from the elements' crystals and molecules, whose runs had their own cutoff and k-meshes, with no correction. The electrons' responses are plain r²SCAN's. The spectrum is of independent electrons on a finer mesh, with the empty bands raised by HSE06's shift. The index is at 633 nm, from ε∞ in a finite field, with that spectrum's dispersion. A defect's absorption can pull a cell's index below √ε∞.", "check_against_measurements": {"summary": "Against measurements on deposited films, at their measured densities, this method's mean error, and its root-mean-square error in a change, were: Young's modulus 15% high and 31% (9 cases, and 4 with no value); index 31% high and 76% (10 cases, and 7 with no value); dielectric constant κ 4% low and 23% (13 cases, and 1 with no value). Over amorphous materials of all sorts, they were 1% high and 2% for 50 bond lengths, and 1% high and 13% for 53 coordination numbers. The index did no better than predicting no change. No formation energy or thermal conductivity was compared.", "properties": {"Young's modulus": {"bar": "missed, with an error in a change of 31%, against a bar of 22% and 143% for predicting no change", "least_change_taken_as_resolved": "37%"}, "dielectric constant κ": {"bar": "missed, with an error in a change of 23%, against a bar of 15% and 40% for predicting no change", "least_change_taken_as_resolved": "27%"}, "mean bond length": {"bar": "missed, with an error in a change of 2.7% among films, against a bar of 2% and 22% for predicting no change", "least_change_taken_as_resolved": "4%"}, "mean coordination number": {"bar": "missed, with an error in a change of 13% (15% among films), against a bar of 10% and 69% for predicting no change", "least_change_taken_as_resolved": "17%"}}, "failed": {"refractive index": "an error in a change of 76%, against a bar of 3.5% and 18% for predicting no change"}}, "atoms_in_the_cell": {"N": 36, "Si": 64}, "density_g_per_cm3": 2.362, "youngs_modulus_gpa": 144.327, "mean_coordination": 3.58, "mean_bond_length_angstrom": 2.026, "formation_energy_ev_per_atom": -0.499, "pressure_gpa": -6.484, "bulk_modulus_gpa": 83.663, "shear_modulus_gpa": 59.517, "hse06_gap_between_levels_at_gamma_ev": 0.626, "failures": ["It gave no response to a field. Its ε∞ was very uneven or far too large, as a level in the gap can make it, and is left out."], "structure_from_the_learned_potential": {"cubic_cell_side_angstrom": 11.74, "positions_angstrom": {"N": [[9.105, 4.899, 4.47], [1.567, 2.138, 1.87], [8.984, 4.139, 8.291], [11.032, 1.224, 0.3], [6.283, 1.387, 4.806], [4.026, 2.429, 9.192], [3.987, 2.367, 0.38], [9.305, 4.162, 1.705], [1.51, 2.0, 10.602], [3.232, 4.42, 4.989], [4.519, 11.086, 3.766], [8.691, 1.307, 1.585], [11.527, 3.832, 3.348], [11.237, 3.817, 6.371], [6.224, 1.108, 7.75], [1.489, 2.145, 7.725], [9.004, 2.726, 10.91], [7.885, 5.372, 10.824], [5.022, 5.433, 11.393], [6.769, 3.33, 0.696], [11.01, 1.108, 3.294], [2.5, 4.383, 10.888], [10.846, 1.285, 9.13], [10.713, 6.258, 7.703], [4.007, 2.166, 6.309], [1.441, 2.201, 4.871], [6.157, 1.127, 10.72], [6.753, 3.416, 9.125], [6.536, 10.024, 10.171], [3.892, 2.155, 3.405], [5.911, 0.956, 1.886], [10.92, 1.064, 6.279], [3.392, 4.528, 2.001], [8.941, 11.532, 10.485], [0.021, 3.988, 9.235], [0.108, 3.945, 0.393]], "Si": [[7.801, 0.445, 5.05], [11.027, 4.52, 1.796], [10.665, 4.536, 7.918], [8.674, 8.307, 8.679], [2.911, 10.824, 4.525], [2.979, 7.479, 3.691], [9.883, 10.007, 10.169], [7.648, 0.061, 7.399], [8.906, 5.496, 2.8], [3.254, 8.776, 5.852], [10.45, 8.11, 0.194], [5.225, 8.393, 7.241], [6.858, 6.466, 2.106], [7.201, 11.431, 10.993], [4.784, 6.757, 10.203], [8.482, 2.903, 0.851], [0.729, 4.749, 10.692], [9.386, 7.039, 6.804], [5.803, 1.986, 9.223], [0.448, 2.295, 6.329], [10.93, 9.999, 1.845], [2.688, 7.387, 11.394], [6.583, 5.02, 0.256], [8.372, 7.1, 10.792], [3.098, 2.765, 10.646], [3.206, 2.775, 1.911], [6.37, 8.476, 11.028], [0.643, 2.269, 0.365], [0.534, 2.293, 9.173], [3.756, 5.275, 3.575], [9.589, 8.995, 3.459], [6.882, 9.761, 8.431], [10.82, 6.847, 2.353], [0.174, 7.453, 8.211], [8.258, 3.901, 9.847], [1.444, 9.631, 2.877], [5.676, 1.963, 0.475], [6.013, 5.925, 4.201], [3.133, 2.69, 4.889], [5.177, 6.09, 7.868], [7.418, 0.09, 1.6], [7.922, 5.473, 5.662], [5.667, 9.783, 3.476], [5.488, 8.047, 4.983], [1.738, 7.051, 6.43], [10.487, 8.733, 5.555], [0.491, 7.108, 10.58], [10.212, 0.374, 7.727], [3.184, 5.073, 6.695], [5.793, 2.105, 6.344], [7.823, 10.498, 3.464], [3.417, 5.29, 0.344], [10.312, 0.605, 1.766], [3.193, 8.556, 1.596], [5.166, 0.966, 3.466], [10.747, 9.65, 7.91], [10.418, 3.794, 4.768], [5.593, 8.514, 1.508], [0.553, 7.63, 4.248], [9.983, 1.464, 4.771], [3.143, 2.791, 7.701], [7.21, 4.07, 7.485], [0.583, 2.273, 3.327], [9.921, 1.267, 10.627]]}}, "structure_relaxed_by_dft": {"cubic_cell_side_angstrom": 11.74, "positions_angstrom": {"N": [[9.114, 4.93, 4.435], [1.557, 2.11, 1.863], [8.993, 4.162, 8.311], [11.031, 1.165, 0.286], [6.264, 1.448, 4.809], [4.019, 2.446, 9.193], [3.978, 2.385, 0.388], [9.322, 4.185, 1.685], [1.514, 1.966, 10.587], [3.202, 4.434, 4.983], [4.518, 11.11, 3.799], [8.701, 1.305, 1.584], [11.539, 3.801, 3.336], [11.234, 3.83, 6.361], [6.197, 1.134, 7.75], [1.481, 2.141, 7.715], [9.003, 2.729, 10.923], [7.884, 5.379, 10.845], [5.026, 5.398, 11.414], [6.774, 3.33, 0.72], [10.991, 1.087, 3.298], [2.486, 4.372, 10.898], [10.829, 1.295, 9.126], [10.702, 6.259, 7.705], [3.989, 2.172, 6.302], [1.431, 2.194, 4.864], [6.14, 1.14, 10.734], [6.769, 3.417, 9.132], [6.519, 10.027, 10.175], [3.88, 2.173, 3.402], [5.903, 0.974, 1.899], [10.894, 1.088, 6.277], [3.343, 4.551, 2.009], [8.898, 11.559, 10.465], [0.034, 3.983, 9.223], [0.098, 3.876, 0.353]], "Si": [[7.776, 0.531, 5.054], [11.072, 4.481, 1.771], [10.665, 4.536, 7.918], [8.655, 8.289, 8.683], [2.899, 10.769, 4.546], [2.949, 7.622, 3.674], [9.779, 10.005, 10.184], [7.599, 0.092, 7.403], [8.976, 5.562, 2.766], [3.309, 8.735, 5.885], [10.532, 8.061, 0.239], [5.284, 8.346, 7.235], [6.871, 6.482, 2.13], [7.167, 11.445, 11.001], [4.818, 6.718, 10.211], [8.488, 2.912, 0.868], [0.725, 4.729, 10.688], [9.384, 7.042, 6.796], [5.796, 2.01, 9.234], [0.442, 2.308, 6.318], [10.893, 9.924, 1.846], [2.729, 7.389, 11.365], [6.591, 5.023, 0.296], [8.442, 7.084, 10.8], [3.087, 2.761, 10.649], [3.185, 2.784, 1.914], [6.418, 8.459, 11.03], [0.64, 2.215, 0.351], [0.535, 2.289, 9.165], [3.696, 5.327, 3.579], [9.483, 9.032, 3.486], [6.869, 9.766, 8.428], [10.993, 6.716, 2.292], [0.174, 7.431, 8.216], [8.266, 3.913, 9.862], [1.551, 9.56, 2.86], [5.667, 1.983, 0.493], [5.984, 5.927, 4.2], [3.114, 2.695, 4.882], [5.211, 6.024, 7.87], [7.407, 0.11, 1.612], [7.912, 5.436, 5.641], [5.671, 9.817, 3.507], [5.586, 8.052, 4.988], [1.738, 7.005, 6.423], [10.519, 8.699, 5.482], [0.532, 7.101, 10.58], [10.14, 0.457, 7.719], [3.191, 5.079, 6.693], [5.774, 2.186, 6.347], [7.802, 10.57, 3.501], [3.404, 5.29, 0.343], [10.303, 0.561, 1.769], [3.265, 8.633, 1.497], [5.158, 0.987, 3.48], [10.675, 9.593, 7.945], [10.421, 3.811, 4.744], [5.672, 8.562, 1.526], [0.519, 7.473, 4.26], [9.975, 1.48, 4.761], [3.133, 2.802, 7.696], [7.193, 4.122, 7.497], [0.573, 2.243, 3.325], [9.905, 1.272, 10.634]]}}, "run_times": ["melt and quenches on learned NEPs in LAMMPS, and an anneal on PET-MAD-S 1.6, 6 runs (100 atoms): 4,625 to 4,696 s each on 4 vCPUs (AMD EPYC).", "r²SCAN+rVV10 relaxation in VASP, 6 runs (100 atoms): 358 to 755 s each on 16 vCPUs (AMD EPYC, Intel Xeon).", "r²SCAN response to a field in VASP, with no result: 69 s on 16 vCPUs (AMD EPYC).", "r²SCAN+rVV10 elastic constants in VASP, 6 runs (100 atoms): 1,172 to 1,982 s each on 16 vCPUs (AMD EPYC, Intel Xeon).", "HSE06 levels in VASP, 4 runs (100 atoms): 74 to 850 s each on 16 vCPUs (AMD EPYC).", "r²SCAN optical spectrum in VASP, 4 runs (100 atoms): 450 to 823 s each on 16 vCPUs (AMD EPYC).", "r²SCAN response to a field in VASP, 3 runs (100 atoms): 1,737 to 2,135 s each on 16 vCPUs (AMD EPYC).", "r²SCAN response to a field in VASP (again, by damped steps, as the Born charges had missed their sum rule), 2 runs (100 atoms): 2,295 to 3,879 s each on 16 vCPUs (AMD EPYC, Intel Xeon).", "r²SCAN+rVV10 force constants in VASP, 2 runs (100 atoms): 673 to 826 s each on 16 vCPUs (AMD EPYC).", "r²SCAN+rVV10 force constants in VASP, with no result: 358 s on 16 vCPUs (Intel Xeon)."]}